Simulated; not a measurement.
{"formula": "Cu3O2(SO4)", "space_group": "P2_1", "property": "altermagnetism and spin splitting", "method": {"name": "r²SCAN+U (U = 3 eV on Cu)", "program": "dft", "known_error": "Its classing of a given order agreed with a second analysis for all 137 antiferromagnets in our tests, so it is as sure as the calculated order and structure."}, "notes": ["In the calculated order, spins are opposed in all of the Cu1–Cu1 pairs at 2.71 Å and in none of the Cu1–Cu2 pairs at 2.72 Å. An element's sites are numbered as they come in the structure. The real crystal's pattern can be another.", "The remaining notes are on the crystal's structure and ground state.", "In our tests on ten oxides and oxychlorides of divalent Cu, the gap in r²SCAN with a U missed measured ones by 0.4 eV on average, and was from 1.0 too narrow to 0.4 too wide.", "r²SCAN+U can choose the wrong magnetic order, or give one to a crystal that really has none."], "values": {"is_altermagnet": false, "largest_spin_moment_within_a_sphere_μB": 0.64, "best_other_order_less_best_altermagnet_meV_per_magnetic_atom": -1.2}, "structure": {"cell": {"a": 6.213, "b": 5.168, "c": 7.09, "beta": 102.35}, "sites": [["Cu", "2a", 0.0474, 0, 0.4677], ["Cu", "2a", 0.1292, 0.9587, 0.8593], ["Cu", "2a", 0.3931, 0.4821, 0.7009], ["S", "2a", 0.341, 0.5178, 0.1582], ["O", "2a", 0.124, 0.6158, 0.0368], ["O", "2a", 0.1405, 0.2418, 0.6794], ["O", "2a", 0.1788, 0.7418, 0.6536], ["O", "2a", 0.3073, 0.2602, 0.2367], ["O", "2a", 0.4082, 0.7018, 0.3221], ["O", "2a", 0.4993, 0.0134, 0.966]], "relaxed_in": "r²SCAN+U (U = 3 eV on Cu)", "starting_structure": "a calculated one from the Alexandria database"}, "ground_state": {"method": "r²SCAN+U", "program": "dft", "energy_above_hull_meV_per_atom": 79, "magnetic_order": "antiferromagnetic"}, "notes_on_the_results": {"notes": ["It isn't an altermagnet, since a translation takes one spin's atoms to the other's, which makes the two spins' bands the same at every k-point. Of the orders that were searched, the best altermagnet lies 1.2 meV per Cu higher.", "The remaining notes are on the crystal's structure and ground state.", "The crystal's relaxation began in space group Cmc2_1 with 20 atoms in the primitive cell, and didn't keep that symmetry."]}}